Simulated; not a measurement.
{"formula": "EuB2Se4", "space_group": "I422", "property": "magnetic ordering temperature, exchange couplings and magnons", "method": {"name": "r²SCAN+U (U = 5.4 eV on Eu) linear response, with a classical Monte Carlo", "program": "The DFT code and UppASD 6.0.2", "known_error": "It gave 0.5 to 2.9 times the measured one, and came within a quarter for none."}, "notes": ["These values belong to the calculated collinear order, which may well not be the real one, and another order would have others.", "The spins are turned slightly, with all the electrons free to relax, and the energy is mapped on E = −Σ J e·e over pairs of unit vectors, so a positive J favours parallel spins.", "The model leaves out anisotropy, which can hold a collinear order against a small gain.", "The Curie–Weiss temperature is much rougher than an ordering temperature, and can have the wrong sign where couplings compete.", "A coupling's neighbours are the number of such pairs that an atom of its first site has, on average.", "With the same couplings, quantum spins S would have mean-field and Curie–Weiss temperatures (S + 1)/S times as large as these classical ones.", "The model leaves out the spins' dipolar energy, which matters where they order at a few kelvin.", "With a U the couplings and magnons may still be too strong. Classical spins order too low, which can hide that in the temperature.", "The remaining notes are on the crystal's structure and ground state.", "r²SCAN can make the volume of a compound of divalent Eu 5% too small.", "r²SCAN puts europium's filled 4f states too high, so the real gap may be much wider than r²SCAN's.", "r²SCAN can choose the wrong magnetic order, or give one to a crystal that really has none."], "caution": "Some of these results are doubtful; see the notes after them.", "values": {"curie_temperature_K": null, "mean_field_temperature_K": null, "curie_weiss_temperature_K": -3.4, "model_keeps_the_order": false, "magnon_bandwidth_meV": null, "mean_spins_with_what_they_induce_μB": {"Eu": 7.0}, "chief_couplings": [{"pair": "Eu–Eu", "distance_Å": 5.53, "neighbours": 2, "J_meV": -0.01}, {"pair": "Eu–Eu", "distance_Å": 5.97, "neighbours": 8, "J_meV": -0.08}, {"pair": "Eu–Eu", "distance_Å": 9.3, "neighbours": 8, "J_meV": -0.03}]}, "structure": {"cell": {"a": 7.48, "c": 5.531}, "sites": [["Eu", "2a", 0, 0, 0], ["B", "4c", 0, 0.5, 0], ["Se", "8j", 0.1462, 0.6462, 0.25]], "relaxed_in": "r²SCAN", "starting_structure": "a calculated one, made by putting other elements into a structure from the Materials Project or the Crystallography Open Database and relaxing it with the learned potential PET-OMat"}, "ground_state": {"method": "r²SCAN", "program": "dft", "energy_above_hull_meV_per_atom": 36, "magnetic_order": "ferromagnetic", "kind_of_order_is_decided_in_this_method": false}, "notes_on_the_results": {"notes": ["Europium's couplings are weak, so they can be sensitive to the PAW data, to the U, and to the orbitals on which that acts, which here are orthogonalised pseudo-atomic ones.", "In this calculation it is an insulator.", "All of one atom's couplings add up to: Eu −0.88 meV. The model fades them out between 7 and 14 Å, and each sum is of the faded ones, though the chief couplings are given whole.", "Cooled in UppASD, the model ends in another collinear order, 0.67 meV per spin below this order. In that state the Eu–Eu pairs at 5.97 Å that are parallel in this order have a mean cosine of −1.00, and the Eu–Eu pairs at 9.84 Å that are parallel in this order have a mean cosine of −1.00.", "In a classical Monte Carlo (UppASD) the cooled state orders at 1.2 K, against 1.8 K in mean field. Since that state isn't the collinear order that was calculated, neither of its temperatures is given as a value. Couplings from small turns may not hold so far from the calculated order, so they suggest only that turning some spins would lower it. The order's stiffness depends on distant couplings, which fade out of the model between 7 and 14 Å, so the Monte Carlo's figure is rough.", "The response is on a k-mesh of 216 points, with a smearing of 0.05 eV.", "The remaining notes are on the crystal's structure and ground state.", "The magnetic order is undecided, since the lowest states are too close to rank with confidence.", "The gap depends on the order: in r²SCAN and on the same k-points, another state, with opposed spins and no net moment, has a gap of 0.21 eV."]}, "run_times": {"this_property": ["r²SCAN+U single point (7 atoms, 96 k-points, spin-polarised, light settings): 12 s on 4 vCPUs (Intel Xeon).", "r²SCAN+U single point with exchange couplings (7 atoms, 6×6×6 k-mesh, spin-polarised): 21 min on 4 vCPUs (Intel Xeon).", "UppASD, classical Heisenberg Monte Carlo temperature scan with the model's ground state (1 spin and 34 couplings per cell, supercells of some thousands of spins): 1.8 min on 2 vCPUs (AMD EPYC).", "Together these used 90 vCPU-minutes."]}}